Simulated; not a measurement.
{"formula": "AgCu2TaS4", "space_group": "I-42m", "property": "relaxed structure and formation energy", "method": {"name": "r²SCAN", "program": "dft", "known_error": "On compounds other than oxides and halides in our tests, it missed measured formation enthalpies by 0.06 eV per atom and volumes by 1.6% on average. Its competing phases and elements may have used any of our builds. Put on one zero, their energies agreed within 0.13 meV per atom in nine of ten, but about one magnetic run in fifty ended in another state."}, "notes": ["A learned potential took the relaxation's first steps, and DFT finished it. No distortion of lower symmetry was looked for, except any that an order of spins or orbitals brings, so the crystal may be unstable against one.", "The values with spin–orbit coupling rest on a further run, with no atom moved. All the others leave it out.", "The hull is built from a list of measured and predicted phases of these elements, in the same method. Most of those were relaxed by a learned potential and then loosely by DFT, which in a few left the potential's cell as it was.", "In our tests the cohesive energies of 22 transition metals missed by 0.4 eV per atom on average, and a compound carries its elements' errors in proportion.", "The formation energy is relative to fcc Ag, fcc Cu, bcc Ta and orthorhombic S₈.", "Our list of phases has no other structure of this formula, so none was compared.", "r²SCAN puts Cu's and Ag's filled d levels too high, so such a compound's gap is typically 0.6 to 1.1 eV too narrow, and can close."], "structure": {"cell": {"a": 5.538, "c": 10.499}, "sites": [["Ag", "2a", 0, 0, 0], ["Cu", "4d", 0, 0.5, 0.25], ["Ta", "2b", 0, 0, 0.5], ["S", "8i", 0.2318, 0.2318, 0.3657]], "relaxed_in": "r²SCAN", "before_relaxation": {"source": "a calculated one from the Alexandria database", "space_group": "I-42m", "cell": {"a": 5.566, "c": 10.627}, "sites": [["Ag", "2a", 0, 0, 0], ["Cu", "4d", 0, 0.5, 0.25], ["Ta", "2b", 0, 0, 0.5], ["S", "8i", 0.2316, 0.2316, 0.366]]}}, "values": {"formation_energy_eV_per_atom": -0.625, "energy_above_hull_meV_per_atom": 48, "cohesive_energy_eV_per_atom": 4.43, "band_gap_eV": 0.77, "gap_is_direct": false, "least_direct_gap_eV": 0.87, "density_g_per_cm3": 5.61, "volume_Å3_per_atom": 20.12, "magnetic_order": "none", "formation_energy_with_spin_orbit_eV_per_atom": -0.623, "band_gap_with_spin_orbit_eV": 0.76, "least_direct_gap_with_spin_orbit_eV": 0.82, "dimensions_of_bonding": 3, "is_polar": false, "nearest_neighbours_Å": {"Ta–S": 2.3, "Cu–S": 2.31, "Ag–S": 2.53}, "neighbours": {"Ag": "4 S at 2.53 Å [AgS₄ tetrahedron]", "Cu": "4 S at 2.31 Å [CuS₄ tetrahedron, angles 106 to 116°]", "Ta": "4 S at 2.30 Å [TaS₄ tetrahedron, angles 104 to 112°]", "S": "1 Ta at 2.30 Å, 2 Cu at 2.31 Å and 1 Ag at 2.53 Å"}, "shortest_distances_of_other_pairs_Å": {"Ag–Cu": 3.82, "Cu–Ta": 3.82, "Ag–Ta": 3.92, "Cu–Cu": 3.92}, "lowest_mixture_of_other_formulas": [{"formula": "Cu3TaS4", "space_group": "P-43m", "share_of_atoms": 0.667, "formation_energy_eV_per_atom": -0.722, "structure_is_from": "the Materials Project"}, {"formula": "Ag3TaS4", "space_group": "P-43m", "share_of_atoms": 0.333, "formation_energy_eV_per_atom": -0.575, "structure_is_by_analogy": true}], "energy_above_that_mixture_meV_per_atom": 48}, "notes_on_the_results": {"notes": ["Through its 4 S, Ag shares corners with 8 Cu and 4 Ta. Through its 4 S, Cu shares corners with 4 Ag, 4 Cu (Cu–S–Cu 116°) and 4 Ta. Through its 4 S, Ta shares corners with 4 Ag and 8 Cu.", "No moments survive from a start with parallel spins.", "The band gap is indirect, from the zone-boundary point k = (0.5, 0.5, 0) to the zone-boundary point k = (0, 0, 1). The least direct gap lies at the zone-boundary point k = (0, 0, 1). Here k is in the reciprocal axes of the conventional cell."]}, "run_times": {"relaxation_and_ground_state": ["The learned potential PET-MAD, first guess at the structure, which DFT may not use (8 atoms): 15 s on 4 vCPUs (AMD EPYC).", "r²SCAN single point, 3 runs (8 atoms): from 6 s (75 k-points) to 9 s (75 k-points, spin-polarised) on 4 vCPUs (AMD EPYC), summing to 23 s.", "r²SCAN relaxation (8 atoms, 75 k-points, 5 steps): 9 s on 4 vCPUs (AMD EPYC).", "r²SCAN single point with band energies, 2 runs (8 atoms, 147 k-points): 7 s (bands at 7 k-points) and 20 s (bands at 92 k-points) on 4 vCPUs (AMD EPYC).", "r²SCAN+SOC single point with band energies (8 atoms, 75 k-points, bands at 7 k-points): 16 s on 4 vCPUs (AMD EPYC).", "Together these used 6.0 vCPU-minutes."]}}